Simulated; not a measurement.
{"formula": "K2LiPu3O12", "space_group": "R-3m", "property": "band gap", "method": {"name": "HSE06, without phonons or spin–orbit coupling", "program": "dft", "known_error": "We have no test on such magnets, and in our tests on four magnetic dioxides of actinides HSE06 missed the measured gap by 0.3 eV on average."}, "notes": ["The least direct gap is taken within one spin.", "Spin–orbit coupling, which is left out, splits a partly filled f shell, and may change this gap markedly.", "Coordinates of k are in the reciprocal axes of the conventional cell.", "The remaining notes are on the crystal's structure and ground state.", "A partly filled 5f shell has several states in r²SCAN, and a calculation can end in one that is up to 0.1 eV per atom above the lowest, with another gap and another ranking of the magnetic orders.", "r²SCAN puts the filled 5f levels of plutonium too high and the empty ones too low, so the real gap may be much wider than r²SCAN's, as it was by 1.5 to 2 eV in our tests of three dioxides.", "r²SCAN can choose the wrong magnetic order, or give one to a crystal that really has none."], "caution": "The crystal's structure or ground state is in some doubt; see the notes after the results.", "values": {"band_gap_eV": 2.44, "gap_type": "between opposite spins", "valence_top_at": "zone-boundary point k = (0, 0.5, 1)", "conduction_bottom_at": "Γ", "least_direct_gap_eV": 2.59, "least_direct_gap_at": "zone-boundary point k = (0, 0.5, 1)", "band_gap_with_spin_orbit_eV": null}, "structure": {"cell": {"a": 7.804, "c": 16.885}, "sites": [["K", "6c", 0, 0, 0.3727], ["Li", "3a", 0, 0, 0], ["Pu", "9d", 0.5, 0, 0.5], ["O", "18h", 0.1306, 0.8694, 0.195], ["O", "18h", 0.1284, 0.8716, 0.9349]], "relaxed_in": "r²SCAN", "starting_structure": "a calculated one from the Alexandria database"}, "ground_state": {"method": "r²SCAN", "program": "dft", "energy_above_hull_meV_per_atom": 77, "band_gap_eV": 1.22, "band_gap_with_spin_orbit_eV": 0.89, "magnetic_order": "ferrimagnetic", "kind_of_order_is_decided_in_this_method": false}, "notes_on_the_results": {"notes": ["The valence top is in the minority spin, and the conduction bottom in the other.", "HSE06 with spin–orbit coupling isn't set up here for magnets. The change that the coupling makes in r²SCAN would leave a gap of 2.11 eV, but what it does to this partly filled shell there needn't hold in HSE06.", "The remaining notes are on the crystal's structure and ground state.", "The ground state's moments on plutonium are the spins alone, without the orbital moments that spin–orbit coupling brings. The real moments on plutonium, and their order, may be quite different, or they may vanish.", "The magnetic order is undecided, since the lowest states are too close to rank with confidence."]}, "run_times": {"this_property": ["HSE06 single point with band energies, 2 runs (18 atoms, 3×3×3 k-mesh, bands at 5 k-points, spin-polarised): 3.5 to 3.7 min each on 16 vCPUs (Intel Xeon).", "PBEsol+U single point, 2 runs (18 atoms, 2×2×2 k-mesh, spin-polarised): 11 to 18 s each on 4 vCPUs (AMD EPYC).", "PBEsol+U search for the lowest filling of the orbitals (18 atoms, 2×2×2 k-mesh, spin-polarised, light settings): 13 s on 4 vCPUs (AMD EPYC).", "Together these used 2.0 vCPU-hours."]}}